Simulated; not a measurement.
{"material": "amorphous SiO₂/largely crystalline HfO₂ with an oxide layer of Ge, at 3.6×10¹⁴ cations/cm²", "family": "thinner and thicker dipole layers between amorphous silica and largely crystalline hafnia", "design": {"dopant": "Ge", "codopant": null, "share": 50, "cations": 4}, "added_cations_1e14_per_cm2": {"Ge": 3.63}, "method": "Learned potentials made this structure. NEP89 quenched the two films, and PET-MAD relaxed them, and then, with every mass set to 25 u, melted the middle of the stack at 5000 K, held it at 3200 K for 4.5 ps, cooled it to 1400 K in 9 ps and then to 100 K, and relaxed it. r²SCAN at 500 eV (PAW, Γ point, dipole correction) then relaxed it for up to 12 steps, towards 0.12 eV/Å. Atoms tagged 0 stayed where the potentials put them, and those tagged 2 moved as one body. The undoped stacks' and crystalline oxides' values were calculated beforehand in the DFT code, with the same PAW files. A threshold shift is the vacuum step of a blank, which is the same stack with a layer of HfO₂, less this stack's. The blank's layer has as many cations as this one. What HSE06 adds to the blank is taken from a blank with eight. No cell was tested for whether bonds still join the silica to the hafnia.", "check_against_measurements": "At this dose the method failed its check. With La, Al and Y, mean shifts from the blank were 0.165 V off, where predicting no shift gives 0.166, though the three came out in the measured order. From the stack with no layer, which wasn't the check's zero, they were 0.05 V off. The measured values were interpolated or scaled from other doses, and the other elements and quantities are unchecked at this one. No measured shift was compared for Ge.", "limits": "There is no silicon channel, gate metal or fixed charge, and the layer was put at the interface by hand. The potentials have no explicit long-range electrostatics. PET-MAD's energies favour large dipoles more than r²SCAN's do, so it probably exaggerates differences between layers. The slab's free faces can set its gap. The melt's height is fixed by an assumed volume for each oxide, which the added thickness mostly repeats.", "note": "This is one small glass. Its step scatters from glass to glass by 0.6 to 1.2 V, depending on the layer, so only the mean of many is a prediction. A state's shares are as the DFT code divides it among the atoms, and another division would give other shares.", "zero_of_the_shifts": "The blank only adds HfO₂ to HfO₂, which should shift nothing, yet its vacuum step lies 0.21 ± 0.05 V from that of the stack with no layer, for an unknown cause. So the zero of these shifts is unsure by about that much, and those from the blank were mostly more negative than the measured ones.", "threshold_shift_of_all_cells_V": {"mean": 0.013, "standard_error": 0.075, "cells": 125, "mean_from_the_stack_with_no_layer": 0.232}, "r2SCAN": {"vacuum_step_hafnia_less_silica_eV": -2.067, "slab_gap_eV": 3.7, "highest_filled_state_shares": {"O": 0.93, "Si": 0.02, "Hf": 0.05, "Ge": 0.0}, "lowest_empty_state_shares": {"O": 0.5, "Si": 0.01, "Hf": 0.24, "Ge": 0.24}, "threshold_shift_V": 0.407, "largest_force_left_eV_per_angstrom": 0.089, "dopants": {"Ge": {"effective_coordination_number": 4.27, "oxygen_bond_angstrom": 1.787, "share_of_its_oxygens_on_Si": 0.14, "share_of_its_oxygens_on_Hf": 0.71}}, "Si_O_Si_bridges": 45, "oxygens_on_one_Si": 6, "O_O_bonds": 0}, "structure_from_the_learned_potentials": {"cell_angstrom": [10.5, 10.5, 28.0], "elements": "O Si O O O O Si O O O Si O O O Si O O Si O Si O Si O O O Si O Si Si O Si Si O O O O Si O O O O O Si O O O O O Si Si Si Si O O O O O O O O Si O O Si Si Si O O Si O Si O O Hf O Hf Hf Hf Hf O Hf O Hf Hf O O Hf O Hf O Hf O Hf O O Hf O O O Hf O Hf O O O O O O O O O O Hf O O O O O O O O O O O Hf Hf Hf O Hf O O Hf O O O O Hf O Hf O Hf O O O Ge Ge O O O O Ge O O Ge O O", "tags": "010100001001101001000101011101000010001111011110110101011011111010010011112211221221121212112222111112212221122121222111122212211112121112222121111111111111", "positions_angstrom": [[2.121, 7.28, 5.362], [6.468, 9.442, 9.818], [10.264, 1.556, 8.097], [2.899, 9.477, 17.759], [2.691, 8.242, 7.851], [8.355, 8.876, 6.916], [4.831, 10.38, 6.245], [0.05, 10.174, 6.136], [5.277, 2.131, 10.915], [6.27, 8.581, 8.484], [0.687, 0.964, 6.873], [2.57, 9.089, 11.409], [1.456, 2.832, 10.155], [10.127, 7.461, 5.733], [2.423, 7.514, 11.12], [0.096, 8.623, 8.148], [5.405, 4.219, 6.511], [4.848, 5.9, 10.205], [1.073, 3.748, 7.701], [0.381, 2.865, 8.856], [3.674, 9.359, 5.667], [8.812, 3.671, 10.806], [3.021, 3.514, 5.838], [7.662, 8.96, 10.826], [0.8, 4.905, 5.378], [4.722, 3.421, 11.701], [3.373, 2.841, 12.33], [10.161, 1.335, 12.485], [0.868, 6.426, 5.945], [4.134, 4.563, 10.731], [1.425, 3.586, 6.126], [3.498, 0.993, 8.468], [4.831, 1.484, 5.771], [4.603, 10.494, 7.838], [6.792, 0.498, 9.439], [6.742, 6.724, 6.754], [9.913, 8.779, 6.686], [4.023, 2.496, 8.07], [3.277, 0.668, 10.024], [1.4, 4.311, 12.599], [7.208, 0.792, 11.99], [8.296, 4.957, 11.661], [6.857, 8.356, 6.998], [3.763, 7.058, 10.342], [2.124, 6.784, 12.508], [9.732, 3.858, 9.489], [6.135, 6.285, 11.087], [1.055, 6.288, 7.564], [1.957, 5.543, 13.543], [6.854, 5.449, 12.281], [1.317, 7.613, 8.454], [8.149, 9.934, 12.043], [0.813, 2.128, 5.723], [9.659, 10.46, 11.739], [2.126, 0.716, 7.615], [10.342, 8.603, 14.675], [1.254, 1.545, 12.368], [6.137, 9.443, 6.002], [7.536, 2.899, 10.2], [1.263, 7.288, 10.022], [3.768, 10.127, 11.17], [9.559, 2.673, 11.805], [9.56, 0.067, 17.538], [5.452, 5.758, 7.125], [6.75, 1.586, 10.633], [3.242, 7.932, 6.333], [4.287, 6.706, 6.518], [5.11, 9.398, 10.682], [4.372, 2.923, 6.527], [5.309, 5.519, 8.731], [1.842, 2.939, 11.783], [6.915, 6.41, 13.572], [3.588, 0.238, 15.574], [6.169, 7.981, 18.51], [2.452, 3.238, 20.617], [4.202, 4.652, 21.103], [4.15, 5.61, 16.178], [9.501, 3.239, 18.504], [4.202, 9.899, 21.117], [5.956, 5.764, 20.823], [7.274, 0.428, 17.36], [9.451, 3.234, 20.621], [0.702, 4.649, 21.103], [2.416, 7.594, 18.325], [0.932, 0.369, 15.842], [2.452, 0.512, 20.821], [9.386, 8.671, 18.341], [4.201, 8.525, 22.588], [1.299, 0.407, 17.675], [7.698, 3.277, 22.576], [9.554, 10.372, 15.33], [3.46, 3.623, 16.407], [9.453, 1.983, 22.205], [2.451, 8.486, 20.633], [4.198, 3.28, 22.574], [0.703, 9.898, 21.117], [7.955, 9.268, 13.51], [7.989, 7.038, 18.418], [7.791, 2.021, 18.531], [6.064, 3.305, 18.522], [8.098, 8.936, 16.465], [7.704, 4.65, 21.107], [0.701, 6.084, 22.634], [0.732, 9.354, 19.021], [4.202, 0.841, 22.633], [5.949, 3.24, 20.619], [5.949, 8.487, 20.633], [0.342, 7.496, 17.234], [7.771, 0.891, 15.629], [0.702, 0.84, 22.635], [0.705, 3.278, 22.574], [0.689, 2.205, 18.349], [2.452, 7.231, 22.212], [5.974, 4.542, 16.892], [7.707, 6.084, 22.637], [9.452, 0.507, 20.826], [5.954, 0.512, 20.823], [0.838, 5.876, 14.693], [3.398, 7.63, 16.242], [4.093, 0.238, 12.631], [6.064, 6.994, 16.438], [9.453, 5.762, 20.819], [9.45, 8.483, 20.632], [4.202, 6.085, 22.632], [7.756, 5.548, 17.045], [7.7, 9.897, 21.119], [5.952, 1.988, 22.204], [0.635, 4.572, 19.03], [2.365, 3.66, 18.34], [4.242, 4.119, 19.039], [5.552, 1.728, 17.365], [2.453, 1.988, 22.203], [5.526, 9.574, 17.458], [2.451, 5.764, 20.818], [2.618, 5.655, 17.548], [9.697, 1.26, 13.98], [7.196, 7.944, 14.847], [7.702, 0.838, 22.638], [9.454, 7.23, 22.212], [0.702, 8.525, 22.588], [5.954, 7.233, 22.214], [7.676, 4.527, 18.977], [7.697, 8.524, 22.59], [7.589, 9.552, 19.03], [4.108, 1.966, 16.321], [4.792, 0.343, 14.165], [2.975, 1.679, 17.728], [5.91, 4.12, 12.58], [4.33, 7.324, 18.81], [5.393, 9.254, 14.804], [4.126, 9.221, 16.394], [5.028, 1.985, 14.715], [8.713, 6.578, 15.545], [10.431, 7.115, 15.501], [9.171, 4.208, 16.854], [3.374, 5.413, 14.366]]}, "structure_after_r2SCAN": {"cell_angstrom": [10.5, 10.5, 28.0], "elements": "O Si O O O O Si O O O Si O O O Si O O Si O Si O Si O O O Si O Si Si O Si Si O O O O Si O O O O O Si O O O O O Si Si Si Si O O O O O O O O Si O O Si Si Si O O Si O Si O O Hf O Hf Hf Hf Hf O Hf O Hf Hf O O Hf O Hf O Hf O Hf O O Hf O O O Hf O Hf O O O O O O O O O O Hf O O O O O O O O O O O Hf Hf Hf O Hf O O Hf O O O O Hf O Hf O Hf O O O Ge Ge O O O O Ge O O Ge O O", "tags": "010100001001101001000101011101000010001111011110110101011011111010010011112211221221121212112222111112212221122121222111122212211112121112222121111111111111", "positions_angstrom": [[2.121, 7.28, 5.362], [6.456, 9.349, 9.847], [10.264, 1.556, 8.097], [2.736, 9.079, 17.687], [2.691, 8.242, 7.851], [8.355, 8.876, 6.916], [4.831, 10.38, 6.245], [0.05, 10.174, 6.136], [5.256, 1.955, 10.856], [6.27, 8.581, 8.484], [0.687, 0.964, 6.873], [2.54, 8.954, 11.426], [1.46, 2.708, 10.117], [10.127, 7.461, 5.733], [2.362, 7.38, 11.146], [0.096, 8.623, 8.148], [5.405, 4.219, 6.511], [4.808, 5.752, 10.213], [1.073, 3.748, 7.701], [0.381, 2.865, 8.856], [3.674, 9.359, 5.667], [8.821, 3.53, 10.857], [3.021, 3.514, 5.838], [7.593, 8.793, 10.874], [0.8, 4.905, 5.378], [4.674, 3.227, 11.647], [3.328, 2.668, 12.288], [10.131, 1.142, 12.515], [0.868, 6.426, 5.945], [4.124, 4.37, 10.66], [1.425, 3.586, 6.126], [3.498, 0.993, 8.468], [4.831, 1.484, 5.771], [4.603, 10.494, 7.838], [6.854, 0.382, 9.475], [6.742, 6.724, 6.754], [9.913, 8.779, 6.686], [4.023, 2.496, 8.07], [3.229, 0.569, 10.002], [1.32, 4.117, 12.504], [7.179, 0.643, 12.026], [8.29, 4.785, 11.742], [6.857, 8.356, 6.998], [3.717, 6.888, 10.428], [2.002, 6.622, 12.51], [9.741, 3.809, 9.56], [6.111, 6.076, 11.092], [1.055, 6.288, 7.564], [1.865, 5.318, 13.468], [6.8, 5.209, 12.267], [1.317, 7.613, 8.454], [8.091, 9.762, 12.081], [0.813, 2.128, 5.723], [9.611, 10.26, 11.794], [2.126, 0.716, 7.615], [10.132, 8.215, 14.586], [1.218, 1.353, 12.332], [6.137, 9.443, 6.002], [7.536, 2.781, 10.244], [1.235, 7.226, 10.006], [3.717, 9.998, 11.116], [9.53, 2.478, 11.829], [9.402, -0.367, 17.466], [5.452, 5.758, 7.125], [6.759, 1.459, 10.664], [3.242, 7.932, 6.333], [4.287, 6.706, 6.518], [5.058, 9.272, 10.63], [4.372, 2.923, 6.527], [5.309, 5.519, 8.731], [1.803, 2.746, 11.738], [6.786, 6.14, 13.569], [3.443, -0.144, 15.461], [5.984, 7.523, 18.382], [2.246, 2.711, 20.515], [3.996, 4.125, 21.001], [3.982, 5.234, 16.105], [9.299, 2.803, 18.385], [3.996, 9.372, 21.014], [5.75, 5.237, 20.721], [7.095, 0.001, 17.292], [9.245, 2.707, 20.519], [0.496, 4.122, 21.001], [2.216, 7.18, 18.22], [0.823, -0.141, 15.78], [2.246, -0.015, 20.718], [9.198, 8.211, 18.24], [3.995, 7.998, 22.486], [1.105, -0.03, 17.613], [7.492, 2.75, 22.474], [9.41, 10.017, 15.233], [3.257, 3.238, 16.294], [9.247, 1.456, 22.103], [2.245, 7.959, 20.531], [3.992, 2.753, 22.472], [0.497, 9.37, 21.014], [7.863, 9.066, 13.535], [7.812, 6.581, 18.296], [7.601, 1.587, 18.448], [5.867, 2.872, 18.422], [7.948, 8.534, 16.421], [7.498, 4.123, 21.004], [0.496, 5.557, 22.532], [0.557, 8.862, 18.928], [3.996, 0.314, 22.531], [5.743, 2.712, 20.517], [5.744, 7.96, 20.531], [0.163, 7.068, 17.136], [7.609, 0.498, 15.574], [0.497, 0.313, 22.533], [0.499, 2.751, 22.472], [0.479, 1.793, 18.176], [2.246, 6.704, 22.11], [5.771, 4.121, 16.801], [7.502, 5.556, 22.535], [9.246, -0.02, 20.723], [5.748, -0.015, 20.721], [0.741, 5.545, 14.634], [3.208, 7.242, 16.14], [4.082, 0.11, 12.566], [5.895, 6.594, 16.346], [9.247, 5.235, 20.717], [9.244, 7.956, 20.53], [3.996, 5.558, 22.53], [7.574, 5.101, 16.909], [7.495, 9.37, 21.016], [5.746, 1.461, 22.102], [0.419, 4.128, 18.933], [2.158, 3.244, 18.21], [4.036, 3.657, 18.937], [5.346, 1.28, 17.322], [2.247, 1.461, 22.1], [5.348, 9.135, 17.357], [2.245, 5.237, 20.716], [2.425, 5.25, 17.459], [9.684, 1.031, 14.022], [7.042, 7.651, 14.8], [7.496, 0.311, 22.536], [9.248, 6.703, 22.11], [0.496, 7.998, 22.486], [5.748, 6.706, 22.112], [7.481, 4.081, 18.868], [7.491, 7.997, 22.488], [7.394, 9.084, 18.934], [3.926, 1.582, 16.246], [4.703, 0.015, 14.124], [2.768, 1.281, 17.62], [5.865, 3.882, 12.548], [4.141, 6.888, 18.68], [5.246, 8.886, 14.702], [3.927, 8.838, 16.305], [4.93, 1.639, 14.716], [8.553, 6.181, 15.473], [10.251, 6.727, 15.407], [8.96, 3.744, 16.724], [3.282, 5.115, 14.264]]}, "run_times": ["melt and quench of 2 cells with the learned potential PET-MAD, 64 runs (156 atoms): 2,518 to 5,607 s each on 4 vCPUs (AMD EPYC, Intel Xeon).", "r²SCAN relaxation, 128 runs (156 atoms): 89 to 1,239 s each on 16 vCPUs (AMD EPYC, Intel Xeon).", "HSE06 single point, 3 runs (156 atoms): 444 to 1,556 s each on 16 vCPUs (AMD EPYC, Intel Xeon)."]}